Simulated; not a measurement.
{"formula": "Ag3HfCl8", "space_group": "C222", "property": "plasma frequency and Fermi velocity", "method": {"name": "r²SCAN+rVV10", "program": "The DFT code and BoltzTraP2 26.3.1", "known_error": "In our tests on 28 metals, its plasma frequencies missed the measured ones by 13% in the median and were mostly too high, most of all in the magnets Fe and FeSn, at 1.7 and 2.6 times the measured."}, "notes": ["BoltzTraP2 interpolated the bands from 838 irreducible k-points. The sums over the Fermi surface are at 300 K, without spin–orbit coupling. The plasma frequency is Drude's, unscreened. All electrons are taken to have one mean free path λ, which isn't calculated. Correlations that make electrons heavier are left out.", "These are the figures of the magnetic order that is given, and can change much with that order.", "The remaining notes are on the crystal's structure and ground state.", "Without a U, r²SCAN+rVV10 can turn an insulating oxide or halide with moments into a metal.", "r²SCAN+rVV10 can give a metal moments that are too large, or that the real one lacks, and can choose the wrong order."], "caution": "Some of these results are doubtful; see the notes after them.", "values": {"plasma_frequency_eV": 1.65, "rms_fermi_velocity_1e5_m_per_s": 2.61, "resistivity_times_mean_free_path_1e-16_ohm_m2": 57.9, "lowest_plasma_frequency_eV": 0.13, "highest_plasma_frequency_eV": 2.07, "resistivity_times_mean_free_path_along_best_axis_1e-16_ohm_m2": 33.2, "resistivity_times_mean_free_path_along_worst_axis_1e-16_ohm_m2": null, "spin_polarisation_of_current_percent": 0}, "structure": {"cell": {"a": 7.077, "b": 10.965, "c": 7.667}, "sites": [["Ag", "2a", 0, 0, 0], ["Ag", "4k", 0.25, 0.25, 0.7637], ["Hf", "2d", 0, 0, 0.5], ["Cl", "4g", 0, 0.2301, 0], ["Cl", "4h", 0, 0.2269, 0.5], ["Cl", "8l", 0.2501, -0.0039, 0.7209]], "relaxed_in": "r²SCAN+rVV10", "starting_structure": "a calculated one from the Alexandria database"}, "ground_state": {"method": "r²SCAN+rVV10", "program": "dft", "energy_above_hull_meV_per_atom": 30, "magnetic_order": "ferromagnetic", "kind_of_order_is_decided_in_this_method": false}, "notes_on_the_results": {"notes": ["The plasma frequency is 2.07 eV along a, 1.96 along c and 0.13 along b, with a root mean square of 1.65.", "The resistivity times λ is 33.2 × 10⁻¹⁶ Ω m² along c, 46.7 along a and 3200 along b, with a harmonic mean of 57.9. A product of over 999 isn't given as a value, since it is only rough, and the k-mesh's noise can make it far too low.", "The mean plasma frequency is 1.16 eV for the majority spin and 1.17 eV for the minority spin, which add in squares. In these sums the two spins have 0.07 and 0.30 states per eV and atom, with root-mean-square velocities of 4.23 and 2.06 × 10⁵ m/s. With one relaxation time, the current's spin polarisation is 0%.", "A plasma frequency under 0.2 eV may be mostly the k-mesh's noise.", "The remaining notes are on the crystal's structure and ground state.", "The magnetic order is undecided, since a rougher run with opposed spins, which are slight within the atomic spheres, ended near or below parallel spins and wasn't followed up.", "The ground state's Fermi level lies about 0.6 eV below a gap of about 2.2 eV, with 1 hole between them for every 12 atoms."]}, "run_times": {"this_property": ["r²SCAN+rVV10 single point with band energies, 8 runs (12 atoms, 300 k-points, spin-polarised): from 72 s (bands at 60 k-points) to 4.9 min (bands at 320 k-points) on 16 vCPUs, summing to 20 min.", "BoltzTraP2, band interpolation and Boltzmann transport, 4 runs (12 atoms, 6 bands): from 3 s (317 irreducible k-points) to 5 s (838 irreducible k-points) on 4 vCPUs (Intel Xeon), summing to 17 s.", "Together these used 5.4 vCPU-hours."]}}